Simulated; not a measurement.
{"formula": "W3MoCr4", "space_group": "P4/mmm", "property": "magnetic ground state among collinear orders", "method": {"name": "r²SCAN", "program": "dft", "known_error": "On metals of V to Ni other than oxides and halides in our tests, it told rightly whether a magnet has a net moment or is an antiferromagnet in 82 of 96, made strong magnets' net moments 14% too large on average, and gave moments to 13 of 22 that have no magnetic order. Its competing phases and elements may have used any of our builds. Put on one zero, their energies agreed within 0.13 meV per atom in nine of ten, but about one magnetic run in fifty ended in another state."}, "notes": ["The moments are spins alone, and a site's is that within a sphere whose radius is about 0.4 of its atom's shortest bond.", "A label such as W1 counts that element's sites, in the structure's order.", "The values with spin–orbit coupling rest on a further run, with no atom moved and the spins started along c. All the others leave it out.", "Moments that are too large can reverse the polarisation's sign, as they do in iron.", "r²SCAN puts the magnetic metals Cr, Fe and Co too low in energy beside many of their compounds, so one that has been made can seem unstable, most of all where that element is among its competing phases.", "In our tests r²SCAN made most magnetic metals' net moments too large, a few by over half. A weak moment can be several times too large, and even a large one may not be real."], "caution": "Some of these results are doubtful; see the notes after them.", "values": {"magnetic_order": "ferrimagnetic", "kind_of_order_is_decided_in_this_method": false, "net_moment_μB_per_formula_unit": 0.34, "magnetisation_T": 0.036, "site_moments_μB": {"W1": -0.11, "W2": -0.13, "Mo": -0.19, "Cr1": 0.22, "Cr2": 0.3}, "spin_polarisation_at_fermi_level_percent": -28, "with_spin_orbit": {"sizes_of_spin_moments_μB": {"Mo": 0.19, "Cr": 0.26}, "net_spin_moment_μB_per_formula_unit": 0.35}, "without_it_on_the_same_k_points": {"sizes_of_spin_moments_μB": {"Mo": 0.17, "Cr": 0.23}, "net_spin_moment_μB_per_formula_unit": 0.3}, "list_of_orders": [{"order": "the ground state's order (spins opposed in all of the Cr2–Mo pairs at 2.60 Å)", "energy_meV_per_magnetic_atom": 0}, {"order": "no moments", "energy_meV_per_magnetic_atom": 0.3}]}, "structure": {"cell": {"a": 3.009, "c": 12.046}, "sites": [["W", "1a", 0, 0, 0], ["W", "2g", 0, 0, 0.2501], ["Mo", "1b", 0, 0, 0.5], ["Cr", "2h", 0.5, 0.5, 0.125], ["Cr", "2h", 0.5, 0.5, 0.3754]], "relaxed_in": "r²SCAN", "starting_structure": "a calculated one from the Alexandria database"}, "ground_state": {"method": "r²SCAN", "program": "dft", "energy_above_hull_meV_per_atom": 157}, "notes_on_the_results": {"notes": ["By their coarse meshes of k-points, the list's energies can be several meV off.", "The polarisation is averaged over about 0.1 eV, and is negative since it favours the minority spin.", "The magnetic order is undecided, since the lowest states are too close to rank with confidence. One of them has no moments, and the values are for another. Spins are opposed in all of the Cr2–Mo pairs at 2.60 Å and in none of the Cr2–Cr2 pairs at 3.01 Å. DFT often gives a metal weak moments that the real one lacks, so this one's may not be real.", "This is the lowest state found from 37 collinear starts. The list's distances and energies, per Mo or Cr atom, are from rougher runs with fewer k-points, on the structure relaxed from parallel spins. Some spins of a parallel start turned over by themselves, so there is no relaxed parallel state to compare with."]}}